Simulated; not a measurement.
{"formula": "FrUCl6", "space_group": "R-3m", "property": "refractive index and optical absorption", "method": {"name": "r²SCAN+U by independent particles, moved to HSE06's gap, without excitons, local fields, phonons or spin–orbit coupling", "program": "dft", "known_error": "We have no test on magnets, and in our tests on 54 other crystals with direct gaps over 1.2 eV, it missed the refractive index measured below the gap by 3% on average."}, "notes": ["In a magnet one shift for all transitions is crude, and those within an ion's own shell, which colour many such crystals, are missing. With uranium, spin–orbit coupling could lower the edge by anything from almost nothing to about 1.2 eV, and no value from this spectrum is corrected for that. If p, d or f levels of uranium form a band edge, spin–orbit coupling mixes them, which can brighten a weak or forbidden transition, though not one that parity forbids, and can shrink the spread between polarisations. r²SCAN+U misplaces the f levels of uranium, so the transitions from or to them are unreliable.", "Spin–orbit coupling, which is left out, splits a partly filled f shell, and may change the gap and this spectrum markedly.", "The onsets share the error of HSE06's gap. We have no test on such magnets, and in our tests on four magnetic dioxides of actinides HSE06 missed the measured gap by 0.3 eV on average.", "The remaining notes are on the crystal's structure and ground state.", "Nearly all the compounds of Fr from which the hull is built are copies of like elements' compounds, so a missing competing phase is likelier than usual.", "The ground state's moments on uranium are the spins alone, without the orbital moments that spin–orbit coupling brings. The real moments on uranium, and their order, may be quite different, or they may vanish.", "In our tests on UO₂, CeO₂ and CeF₃, the gap in r²SCAN+U was about 1 to 3 eV too narrow (against the measured gaps in Chen and Kaltsoyannis, J. Phys. Chem. C 126, 11426, 2022; Lukens et al., Chemical Science, 2023; and Itoh et al., Journal of Luminescence, 2009).", "With spin–orbit coupling a gap in r²SCAN+U is usually too narrow, so it needn't be nearer the real one than the gap without.", "r²SCAN+U can choose the wrong magnetic order, or give one to a crystal that really has none."], "caution": "Some of these results are doubtful; see the notes after them.", "values": {"refractive_index_at_long_wavelengths": 1.76, "electronic_permittivity": 3.11, "refractive_index_at_589_nm": 1.81, "refractive_index_at_589_nm_by_polarisation": {"across c": 1.8, "along c": 1.82}, "birefringence_at_long_wavelengths": 0.017, "birefringence_at_589_nm": 0.018, "abbe_number": 21, "onset_of_direct_absorption_at_1_per_μm_eV": 3.87, "onset_above_band_gap_eV": 0.31, "onset_of_direct_absorption_at_10_per_μm_eV": 4.11, "direct_absorption_at_589_nm_per_μm": 0, "efficiency_of_an_ideal_solar_cell_0.5_μm_thick_by_direct_absorption_percent": 0.1}, "structure": {"cell": {"a": 10.117, "c": 9.413}, "sites": [["Fr", "3a", 0, 0, 0], ["U", "3b", 0, 0, 0.5], ["Cl", "18h", 0.1169, 0.8831, 0.6584]], "relaxed_in": "r²SCAN+U (U = 1 eV on uranium)", "starting_structure": "a guess, made by putting other elements into another crystal's structure, with its cell estimated from like compounds, by learned potentials and a fit to DFT's volumes"}, "ground_state": {"method": "r²SCAN+U", "program": "dft", "energy_above_hull_meV_per_atom": 0, "magnetic_order": "antiferromagnetic", "kind_of_order_is_decided_in_this_method": false}, "notes_on_the_results": {"notes": ["Every transition is moved up by 1.22 eV, which makes the least direct gap 3.67 eV, as in HSE06. The band gap in HSE06 is 3.57 eV, and without phonons nothing is absorbed between the two.", "The transition across r²SCAN+U's least direct gap is forbidden or nearly so: its Kane energy 2|p|²/m is under 0.01 eV. The first transition at that point whose mean Kane energy is 1 eV or more lies 2.29 eV higher.", "Some polarisation reaches 1 per μm at 3.83 eV, and at 4.07 eV all of them do, a spread of 0.24 eV. By axis, it is first reached at 3.85 eV across c and 4.07 eV along c.", "Up to 11 eV, the mean ε₂, smoothed by 0.1 eV, has 6 peaks, of which the lowest in energy and the most prominent are 2.5 at 4.6 eV, 3.6 at 6.2 eV, 1.9 at 7.0 eV and 3.3 at 8.2 eV.", "The order of its spins splits polarisations that the given structure makes alike, so the spread of the onsets is unsure, and the birefringence may owe something to that order.", "The remaining notes are on the crystal's structure and ground state.", "The magnetic order is undecided, since the lowest states are too close to rank with confidence.", "The gap depends on the order: in r²SCAN+U and on the same k-points, another state, with a net moment of 1.0 μB per formula unit, has a gap that is 0.05 eV narrower."]}, "run_times": {"this_property": ["HSE06 single point with band energies, 2 runs (16 atoms, 12 k-points, bands at 6 k-points, spin-polarised): 3.7 to 8.7 min each on 32 vCPUs.", "PBEsol+U single point, 2 runs (16 atoms, 6 k-points, spin-polarised): 12 to 13 s each on 4 vCPUs (AMD EPYC).", "PBEsol+U search for the lowest filling of the orbitals (16 atoms, 6 k-points, spin-polarised, light settings): 65 s on 4 vCPUs (AMD EPYC).", "r²SCAN+U single point with independent-particle optics, 2 runs (16 atoms, 80 k-points, spin-polarised): 40 s (1 k-point for the optics, 57 empty bands) and 15 min (119 empty bands, k·p interpolation between the k-points) on 16 vCPUs (AMD EPYC).", "Together these used 11 vCPU-hours."]}}